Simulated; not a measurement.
{"series": "Guests making the same hops into vacancies of amorphous W₃₉Si₂₃N₃₈: hop 4, between sites of W", "what_changes": "the guest", "about": "These values are gathered from the members' own records, and the series may have further members that aren't given here. A pair of members is compared in the methods that have both. The methods disagree on it if two put it in opposite orders, each by more than any stated margin, and it's otherwise too close to tell if one is within that margin. Signs are counted likewise. A percentage is null where the mean size is within the margin. Agreement between methods doesn't show that they're right.", "quantities": [{"quantity": "the energy of putting the guest on that site, against both elements, in eV", "methods_and_checks": ["Plane-wave PAW DFT, on paths that a learned potential proposed, in cells of 100 to 120 atoms that learned potentials quenched. The other methods are single points on them, and PBEsol's and RPBE's are scaled to their own volumes. This sort of host hasn't been checked. In metallic glasses, changes between guests in the main method's mean activation over the host's own atom missed those in measured activation energies of diffusion by 105% of their size. Sites differ, and one guest's barriers in one host scatter by a median 60% of their mean."], "members": [{"member": "Li", "r²SCAN": 0.27, "PBEsol": 0.46, "RPBE": 0.27}, {"member": "Be", "PBEsol": 0.29, "RPBE": 0.02}, {"member": "B", "r²SCAN": 0.81, "PBEsol": 0.89, "RPBE": 0.72}, {"member": "Na", "r²SCAN": 1.97, "PBEsol": 2.22, "RPBE": 2.1}, {"member": "Mg", "r²SCAN": 0.35, "PBEsol": 0.54, "RPBE": 0.42}, {"member": "Al", "r²SCAN": -0.15, "PBEsol": -0.03, "RPBE": -0.1}, {"member": "Si", "r²SCAN": 0.18, "PBEsol": 0.15, "RPBE": 0.15}, {"member": "K", "r²SCAN": 4.57, "PBEsol": 4.58, "RPBE": 4.73}, {"member": "Ti", "r²SCAN": -1.71, "PBEsol": -1.52, "RPBE": -1.51}, {"member": "V", "r²SCAN": -1.03, "PBEsol": -0.85, "RPBE": -0.9}, {"member": "Cr"}, {"member": "Mn"}, {"member": "Fe"}, {"member": "Co"}, {"member": "Ni"}, {"member": "Cu", "r²SCAN": 1.12, "PBEsol": 1.24, "RPBE": 1.03}, {"member": "Zn", "r²SCAN": 1.0, "PBEsol": 1.14, "RPBE": 0.99}, {"member": "Ga", "r²SCAN": 0.78, "PBEsol": 0.86, "RPBE": 0.79}, {"member": "Ge", "r²SCAN": 1.22, "PBEsol": 1.12}, {"member": "Y", "r²SCAN": 0.09, "PBEsol": 0.04, "RPBE": 0.12}, {"member": "Zr", "r²SCAN": -1.17, "PBEsol": -1.09, "RPBE": -1.06}, {"member": "Nb", "r²SCAN": -0.96, "PBEsol": -0.84, "RPBE": -0.86}, {"member": "Mo", "r²SCAN": -0.29, "PBEsol": -0.26, "RPBE": -0.27}, {"member": "Ru", "r²SCAN": 0.2, "PBEsol": 0.27, "RPBE": 0.19}, {"member": "Rh", "r²SCAN": 0.12, "PBEsol": 0.18, "RPBE": 0.1}, {"member": "Ag", "r²SCAN": 2.17, "PBEsol": 2.09, "RPBE": 2.01}, {"member": "In", "r²SCAN": 2.01, "PBEsol": 2.05, "RPBE": 2.09}, {"member": "Sn", "r²SCAN": 2.12, "PBEsol": 2.07, "RPBE": 2.06}, {"member": "Sb", "r²SCAN": 2.7, "PBEsol": 2.49, "RPBE": 2.54}, {"member": "La", "r²SCAN": 1.6, "PBEsol": 1.49, "RPBE": 1.48}, {"member": "Hf", "r²SCAN": -1.23, "PBEsol": -1.09, "RPBE": -1.05}, {"member": "Ta", "r²SCAN": -0.92, "PBEsol": -0.78, "RPBE": -0.81}, {"member": "Re", "r²SCAN": 0.22, "PBEsol": 0.26, "RPBE": 0.24}, {"member": "Ir", "r²SCAN": 0.39, "RPBE": 0.37}, {"member": "Pt", "r²SCAN": 0.44, "PBEsol": 0.56, "RPBE": 0.35}, {"member": "Au", "r²SCAN": 1.84, "PBEsol": 1.79, "RPBE": 1.67}, {"member": "Bi", "r²SCAN": 4.09, "PBEsol": 3.77, "RPBE": 3.82}]}, {"quantity": "the guest's binding to the vacancy, positive where they attract, in eV", "methods_and_checks": ["Plane-wave PAW DFT, on paths that a learned potential proposed, in cells of 100 to 120 atoms that learned potentials quenched. The other methods are single points on them, and PBEsol's and RPBE's are scaled to their own volumes. This sort of host hasn't been checked. In metallic glasses, changes between guests in the main method's mean activation over the host's own atom missed those in measured activation energies of diffusion by 105% of their size. Sites differ, and one guest's barriers in one host scatter by a median 60% of their mean."], "members": [{"member": "Li", "note": "Its record lists a doubt.", "r²SCAN": 0.01, "PBEsol": -0.04, "RPBE": 0.02}, {"member": "Be", "note": "Its record lists a doubt.", "r²SCAN": 0.23, "PBEsol": 0.3, "RPBE": 0.19}, {"member": "B", "note": "The guest's places with and without the vacancy are 1.1 Å apart, so the difference between two sites might count as binding."}, {"member": "Na", "note": "Its record lists a doubt.", "r²SCAN": -0.05, "PBEsol": -0.08, "RPBE": -0.02}, {"member": "Mg", "r²SCAN": -0.14, "PBEsol": -0.13, "RPBE": -0.15}, {"member": "Al", "r²SCAN": 0.0, "PBEsol": 0.0, "RPBE": -0.04}, {"member": "Si", "note": "The vacancy didn't stay open beside this guest."}, {"member": "K", "note": "The guest's places with and without the vacancy are 3.0 Å apart, so the difference between two sites would count as binding."}, {"member": "Ti", "r²SCAN": -0.33, "PBEsol": -0.27, "RPBE": -0.31}, {"member": "V", "r²SCAN": -0.1, "PBEsol": -0.03, "RPBE": -0.08}, {"member": "Cr"}, {"member": "Mn"}, {"member": "Fe"}, {"member": "Co"}, {"member": "Ni"}, {"member": "Cu", "note": "Beside the vacancy the guest led to an arrangement that is lower for the host's own atom too, and that gain would count as binding."}, {"member": "Zn", "note": "Beside the vacancy the guest led to an arrangement that is lower for the host's own atom too, and that gain would count as binding."}, {"member": "Ga", "note": "Its record lists a doubt.", "r²SCAN": -0.1, "PBEsol": -0.07, "RPBE": -0.12}, {"member": "Ge", "note": "Its record lists a doubt.", "r²SCAN": -0.07, "PBEsol": -0.09, "RPBE": -0.08}, {"member": "Y", "note": "Its record lists a doubt.", "r²SCAN": -0.11, "PBEsol": -0.14, "RPBE": -0.12}, {"member": "Zr", "note": "Its record lists a doubt.", "r²SCAN": -0.3, "PBEsol": -0.26, "RPBE": -0.29}, {"member": "Nb", "r²SCAN": -0.19, "PBEsol": -0.17, "RPBE": -0.16}, {"member": "Mo", "r²SCAN": -0.07}, {"member": "Ru", "note": "Its record lists a doubt.", "r²SCAN": 0.63, "PBEsol": 0.55, "RPBE": 0.69}, {"member": "Rh", "note": "Beside the vacancy the guest led to an arrangement that is lower for the host's own atom too, and that gain would count as binding."}, {"member": "Ag", "note": "Beside the vacancy the guest led to an arrangement that is lower for the host's own atom too, and that gain would count as binding."}, {"member": "In", "note": "The guest's places with and without the vacancy are 1.1 Å apart, so the difference between two sites might count as binding."}, {"member": "Sn", "note": "The guest's places with and without the vacancy are 1.2 Å apart, so the difference between two sites might count as binding."}, {"member": "Sb", "r²SCAN": 0.27, "PBEsol": 0.17, "RPBE": 0.2}, {"member": "La", "note": "The guest's places with and without the vacancy are 2.4 Å apart, so the difference between two sites would count as binding."}, {"member": "Hf", "note": "The guest's places with and without the vacancy are 1.2 Å apart, so the difference between two sites might count as binding."}, {"member": "Ta", "r²SCAN": -0.1, "PBEsol": -0.1, "RPBE": -0.09}, {"member": "Re", "r²SCAN": 0.04, "RPBE": 0.02}, {"member": "Ir", "note": "Beside the vacancy the guest led to an arrangement that is lower for the host's own atom too, and that gain would count as binding."}, {"member": "Pt", "note": "Beside the vacancy the guest led to an arrangement that is lower for the host's own atom too, and that gain would count as binding."}, {"member": "Au", "note": "Beside the vacancy the guest led to an arrangement that is lower for the host's own atom too, and that gain would count as binding."}, {"member": "Bi", "note": "The guest's places with and without the vacancy are 1.3 Å apart, so the difference between two sites might count as binding."}]}, {"quantity": "the hop's barrier, in eV", "methods_and_checks": ["Plane-wave PAW DFT, on paths that a learned potential proposed, in cells of 100 to 120 atoms that learned potentials quenched. The other methods are single points on them, and PBEsol's and RPBE's are scaled to their own volumes. This sort of host hasn't been checked. In metallic glasses, changes between guests in the main method's mean activation over the host's own atom missed those in measured activation energies of diffusion by 105% of their size. Sites differ, and one guest's barriers in one host scatter by a median 60% of their mean."], "members": [{"member": "Li", "note": "Its record lists a doubt.", "r²SCAN": 0.28, "PBEsol": 0.3, "RPBE": 0.31}, {"member": "Be", "note": "Its record lists a doubt.", "r²SCAN": 0.76, "PBEsol": 0.82, "RPBE": 0.74}, {"member": "B", "note": "From both sites the guest relaxed to within 1 Å of one place, so it makes no hop between them."}, {"member": "Na", "note": "Its record lists a doubt.", "r²SCAN": 0.32, "PBEsol": 0.22, "RPBE": 0.29}, {"member": "Mg", "r²SCAN": 0.55, "PBEsol": 0.54, "RPBE": 0.55}, {"member": "Al", "r²SCAN": 0.9, "PBEsol": 0.89, "RPBE": 0.88}, {"member": "Si", "note": "Beside this guest, a host atom (Si) moved into the vacancy, so the guest doesn't make this hop."}, {"member": "K", "note": "From both sites the guest relaxed to within 1 Å of one place, so it makes no hop between them."}, {"member": "Ti", "r²SCAN": 1.19, "PBEsol": 1.24, "RPBE": 1.21}, {"member": "V", "r²SCAN": 1.46, "PBEsol": 1.61, "RPBE": 1.48}, {"member": "Cr"}, {"member": "Mn"}, {"member": "Fe"}, {"member": "Co"}, {"member": "Ni"}, {"member": "Cu", "note": "Its record lists a doubt.", "PBEsol": 2.05, "RPBE": 2.01}, {"member": "Zn", "note": "Its record lists a doubt.", "r²SCAN": 1.52, "PBEsol": 1.66, "RPBE": 1.35}, {"member": "Ga", "note": "Its record lists a doubt.", "r²SCAN": 0.44}, {"member": "Ge", "note": "Its record lists a doubt.", "r²SCAN": 0.46, "PBEsol": 0.42, "RPBE": 0.54}, {"member": "Y", "note": "Its record lists a doubt.", "r²SCAN": 0.29, "PBEsol": 0.13, "RPBE": 0.32}, {"member": "Zr", "note": "Its record lists a doubt.", "r²SCAN": 0.95, "PBEsol": 0.96, "RPBE": 1.05}, {"member": "Nb", "r²SCAN": 1.78, "PBEsol": 1.83, "RPBE": 1.79}, {"member": "Mo", "r²SCAN": 1.95, "PBEsol": 2.02, "RPBE": 1.92}, {"member": "Ru", "note": "Its record lists a doubt.", "r²SCAN": 2.04, "PBEsol": 2.06, "RPBE": 2.1}, {"member": "Rh", "note": "Its record lists a doubt.", "r²SCAN": 2.15, "PBEsol": 2.14, "RPBE": 2.09}, {"member": "Ag", "note": "Its record lists a doubt.", "r²SCAN": 2.23, "PBEsol": 2.1, "RPBE": 2.19}, {"member": "In", "note": "Its record lists a doubt.", "r²SCAN": 0.75, "PBEsol": 0.79, "RPBE": 0.71}, {"member": "Sn", "note": "Its record lists a doubt.", "r²SCAN": 0.98, "PBEsol": 1.04, "RPBE": 0.92}, {"member": "Sb", "r²SCAN": 0.86, "PBEsol": 0.69, "RPBE": 0.91}, {"member": "La", "note": "From both sites the guest relaxed to within 1 Å of one place, so it makes no hop between them."}, {"member": "Hf", "note": "Its record lists a doubt.", "r²SCAN": 1.6, "PBEsol": 1.53, "RPBE": 1.48}, {"member": "Ta", "r²SCAN": 1.97, "PBEsol": 1.99, "RPBE": 1.96}, {"member": "W", "r²SCAN": 2.19, "PBEsol": 2.25, "RPBE": 2.16}, {"member": "Re", "r²SCAN": 2.02, "PBEsol": 2.1, "RPBE": 1.99}, {"member": "Ir", "note": "Its record lists a doubt.", "r²SCAN": 2.61, "PBEsol": 2.56, "RPBE": 2.51}, {"member": "Pt", "note": "Its record lists a doubt.", "r²SCAN": 2.53, "PBEsol": 2.49, "RPBE": 2.42}, {"member": "Au", "note": "Its record lists a doubt.", "r²SCAN": 2.92, "PBEsol": 2.77, "RPBE": 2.82}, {"member": "Bi", "note": "Its record lists a doubt.", "r²SCAN": 1.41, "PBEsol": 1.34, "RPBE": 1.41}]}, {"quantity": "the energy of forming the vacancy beside the guest and making the hop, over that for the host's own atom, in eV", "methods_and_checks": ["Plane-wave PAW DFT, on paths that a learned potential proposed, in cells of 100 to 120 atoms that learned potentials quenched. The other methods are single points on them, and PBEsol's and RPBE's are scaled to their own volumes. This sort of host hasn't been checked. In metallic glasses, changes between guests in the main method's mean activation over the host's own atom missed those in measured activation energies of diffusion by 105% of their size. Sites differ, and one guest's barriers in one host scatter by a median 60% of their mean."], "members": [{"member": "Li", "note": "Its record lists a doubt.", "r²SCAN": -1.92, "PBEsol": -1.91, "RPBE": -1.88}, {"member": "Be", "note": "Its record lists a doubt.", "r²SCAN": -1.66, "PBEsol": -1.73, "RPBE": -1.61}, {"member": "B", "note": "From both sites the guest relaxed to within 1 Å of one place, so it makes no hop between them."}, {"member": "Na", "note": "Its record lists a doubt.", "r²SCAN": -1.83, "PBEsol": -1.96, "RPBE": -1.85}, {"member": "Mg", "r²SCAN": -1.5, "PBEsol": -1.58, "RPBE": -1.47}, {"member": "Al", "r²SCAN": -1.29, "PBEsol": -1.36, "RPBE": -1.24}, {"member": "Si", "note": "Beside this guest, a host atom (Si) moved into the vacancy, so the guest doesn't make this hop."}, {"member": "K", "note": "From both sites the guest relaxed to within 1 Å of one place, so it makes no hop between them."}, {"member": "Ti", "r²SCAN": -0.68, "PBEsol": -0.74, "RPBE": -0.65}, {"member": "V", "r²SCAN": -0.63, "PBEsol": -0.61, "RPBE": -0.6}, {"member": "Cr"}, {"member": "Mn"}, {"member": "Fe"}, {"member": "Co"}, {"member": "Ni"}, {"member": "Cu", "note": "Beside the vacancy the guest led to an arrangement that is lower for the host's own atom too, and that gain would count as binding."}, {"member": "Zn", "note": "Beside the vacancy the guest led to an arrangement that is lower for the host's own atom too, and that gain would count as binding."}, {"member": "Ga", "note": "Its record lists a doubt.", "r²SCAN": -1.65, "PBEsol": -1.7, "RPBE": -1.54}, {"member": "Ge", "note": "Its record lists a doubt.", "r²SCAN": -1.67, "PBEsol": -1.74, "RPBE": -1.54}, {"member": "Y", "note": "Its record lists a doubt.", "r²SCAN": -1.8, "PBEsol": -1.98, "RPBE": -1.72}, {"member": "Zr", "note": "Its record lists a doubt.", "r²SCAN": -0.94, "PBEsol": -1.03, "RPBE": -0.83}, {"member": "Nb", "r²SCAN": -0.23, "PBEsol": -0.25, "RPBE": -0.22}, {"member": "Mo", "r²SCAN": -0.17, "PBEsol": -0.17, "RPBE": -0.18}, {"member": "Ru", "note": "Its record lists a doubt.", "r²SCAN": -0.79, "PBEsol": -0.74, "RPBE": -0.76}, {"member": "Rh", "note": "Beside the vacancy the guest led to an arrangement that is lower for the host's own atom too, and that gain would count as binding."}, {"member": "Ag", "note": "Beside the vacancy the guest led to an arrangement that is lower for the host's own atom too, and that gain would count as binding."}, {"member": "In", "note": "The guest's places with and without the vacancy are 1.1 Å apart, so the difference between two sites might count as binding."}, {"member": "Sn", "note": "The guest's places with and without the vacancy are 1.2 Å apart, so the difference between two sites might count as binding."}, {"member": "Sb", "r²SCAN": -1.61, "PBEsol": -1.73, "RPBE": -1.46}, {"member": "La", "note": "From both sites the guest relaxed to within 1 Å of one place, so it makes no hop between them."}, {"member": "Hf", "note": "The guest's places with and without the vacancy are 1.2 Å apart, so the difference between two sites might count as binding."}, {"member": "Ta", "r²SCAN": -0.12, "PBEsol": -0.16, "RPBE": -0.12}, {"member": "Re", "r²SCAN": -0.21, "PBEsol": -0.21, "RPBE": -0.2}, {"member": "Ir", "note": "Beside the vacancy the guest led to an arrangement that is lower for the host's own atom too, and that gain would count as binding."}, {"member": "Pt", "note": "Beside the vacancy the guest led to an arrangement that is lower for the host's own atom too, and that gain would count as binding."}, {"member": "Au", "note": "Beside the vacancy the guest led to an arrangement that is lower for the host's own atom too, and that gain would count as binding."}, {"member": "Bi", "note": "The guest's places with and without the vacancy are 1.3 Å apart, so the difference between two sites might count as binding."}]}]}